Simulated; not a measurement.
{"formula": "K3Ce2HoS6", "space_group": "C2/m", "property": "band gap", "method": {"name": "HSE06, without phonons or spin–orbit coupling", "program": "our DFT code", "known_error": "We have no test on such magnets, and in our tests on 44 magnetic insulators of 3d metals HSE06 missed the measured gap by 0.7 eV on average."}, "notes": ["Whether the gap is direct is judged in the zone of the magnetic cell, which is twice as large as the crystal's primitive cell and folds its bands.", "Real 4f levels can lie within the gap, and absorb light below it.", "The remaining notes are on the crystal's structure and ground state.", "Ho is calculated as trivalent, with its 4f electrons held in the core, so their moment and levels are left out. Its PAW file is pslibrary's, regenerated with an added f projector that was set by agreement with VASP.", "r²SCAN leaves the 4f electron of trivalent Ce at the Fermi level, which can make an insulator a metal. A partly filled 4f shell has several states in r²SCAN, and a calculation can end in one that is up to 0.1 eV per atom above the lowest.", "r²SCAN+rVV10 can choose the wrong magnetic order, or give one to a crystal that really has none."], "caution": "The crystal's structure or ground state is in some doubt; see the notes after the results.", "values": {"band_gap_eV": 3.03, "gap_type": "direct", "least_direct_gap_eV": 3.03}, "structure": {"cell": {"a": 7.179, "b": 12.435, "c": 7.645, "beta": 108.26}, "sites": [["K", "2a", 0, 0, 0], ["K", "4g", 0, 0.3321, 0], ["Ce", "4h", 0, 0.1665, 0.5], ["Ho", "2d", 0, 0.5, 0.5], ["S", "4i", 0.2472, 0, 0.7076], ["S", "8j", 0.2303, 0.3389, 0.7076]], "relaxed_in": "r²SCAN+rVV10", "starting_structure": "a calculated one from the Alexandria database"}, "ground_state": {"method": "r²SCAN+rVV10", "program": "our DFT code", "energy_above_hull_meV_per_atom": 6, "band_gap_eV": 0.87, "magnetic_order_without_the_4f_moments_of_Ho": "antiferromagnetic", "kind_of_order_is_decided_in_this_method": false}, "notes_on_the_results": {"notes": ["The remaining notes are on the crystal's structure and ground state.", "The magnetic order is undecided, since the lowest states are too close to rank with confidence.", "The gap depends on the order: in r²SCAN+rVV10 and on the same k-points, another state, with a net moment of 2.0 μB per formula unit, has a gap that is 0.11 eV narrower."]}, "run_times": {"this_property": ["Our DFT code, HSE06 single point with band energies (24 atoms, 12 k-points, bands at 4 k-points, spin-polarised): 7.5 min on 32 vCPUs (Intel Xeon)."]}}